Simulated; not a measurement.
{"fragment": "Mo((CH3)3CN)2", "formula": "MoC8H18N2", "face": "Mo(111)", "about": "Part of a network of reactions for the thermal atomic layer deposition of Mo on itself. The slab was cut from the crystal at rev-vdW-DF2's lattice (a = 3.149 Å), and is 9.7 Å thick, with its lowest 50% of atoms held. In rev-vdW-DF2 its surface energy is 8% above that of the lowest face that was tried, (110). In rev-vdW-DF2's tests of this slab with Cl, CO and an adatom, a finer k-mesh than the energies' moved an energy of adsorption by up to 0.03 eV (1.5%), a wider cell (where the site was the same) by 0.010 eV (0.6%), and more held layers by 0.06 eV (3.7%), where the percentages are of those energies' mean size.", "method": "Plane-wave PAW DFT. rev-vdW-DF2 made the structures and vibrations, from starts that learned potentials proposed, and r²SCAN+rVV10, optB88-vdW and RPBE are single points on those structures. optB88-vdW is close kin to rev-vdW-DF2, so their agreement shows little, and RPBE has no dispersion, so it binds large fragments too weakly. A star marks what is adsorbed. Each fragment is alone in its cell on a clean face, where a film that grows is crowded and rough. Energies are electronic, with no zero-point energy unless they say so. The slab is Mo108, with its lowest 54 atoms held, in a cell of 1.55 nm² by 27.5 Å, with a dipole correction. Its k-mesh is 2×2 shifted for structures and 2×2 shifted for energies, which are extrapolated from a Gaussian smearing of 0.2 eV. Each energy had a search for lower electronic states. rev-vdW-DF2's also tested for a magnet, and the other methods have spin only where it found one. Free molecules and solids were relaxed in rev-vdW-DF2 too, in cells and meshes of their own, and each method has one cutoff for them and the slab. Atoms count as bonded within 1.22 times the sum of their covalent radii plus 0.1 Å, and hollows of different stacking aren't told apart. Wavenumbers are with the slab held still, so by the reduced mass the stretch of a bond to one of its atoms is too low, by up to about half where that atom is much the lighter.", "search": "The learned potential PET-MAD relaxed 112 starts, which were made by docking it at random sites. It then tried 96 changes to the lowest. Another learned potential relaxed 144 more starts. DFT relaxed 4 of the proposed structures.", "known_errors": ["Against 9 binding energies of H, O and small molecules on Ru, Rh and Ir, derived from measurements, the mean absolute error was 0.33 eV (29% of the mean size) in rev-vdW-DF2, 0.49 (43%) in r²SCAN+rVV10, 0.33 (29%) in optB88-vdW and 0.29 (25%) in RPBE. In rev-vdW-DF2, all of them were too strong. RPBE's error is mostly that of NH₃ and two alkanes, which it binds too weakly or not at all. In rev-vdW-DF2, 7 differences between them of over 0.2 eV (0.61 on average) were 25% off, and 100% had the right sign. So rev-vdW-DF2 missed our pass mark (0.2 eV and 25%, with differences under 50% off and 85% right in sign). Trends between faces are barely tested. No measured case had a halogen, a precursor or a large ligand, or was on Mo or a compound.", "In all 26 whole reactions that were checked against tabulated enthalpies (of metal halides, carbonyls and RuO₄), all four methods put the way from the gaseous precursor to the film too far uphill, by a mean 1.6 to 1.9 eV a molecule (47% to 57% of the mean size). Their spread doesn't show this error, and how it's shared among the steps is unknown.", "A random 75 early fragments were searched again, about three times as hard and from another seed. In rev-vdW-DF2 that found a state over 0.1 eV lower (3% of a mean formation energy) in 6 of them, by at most 0.8 eV. The larger ones among them had had about 50 to 65 starts on PET-MAD, where later ones have 112."], "formation_energy_eV": {"reaction": "Mo(solid) + 8 CH4(g) + 2 NH3(g) → Mo((CH3)3CN)2* + 10 H2(g)", "rev-vdW-DF2": 2.05, "r²SCAN+rVV10": 2.38, "optB88-vdW": 1.91, "RPBE": 5.86, "range": "3.95 eV, 130% of their mean size (0.47 eV without RPBE)", "signs": "agree"}, "in_rev-vdW-DF2": {"bonded": "Mo to 7 Mo; C to 1 Mo (×2); N to 2 Mo (×2)", "bonds_to_the_slab_Å": {"Mo1–Mo(s)": [2.49, 2.62, 2.88, 2.88, 2.99, 2.99, 3.23], "C2–Mo(s)": [2.67], "N15–Mo(s)": [2.09, 2.23], "C16–Mo(s)": [2.67], "N29–Mo(s)": [2.09, 2.23]}, "own_bonds_Å": {"C2–C6": 1.53, "C6–C7": 1.54, "C6–C11": 1.53, "Mo1–N15": 2.04, "C6–N15": 1.49, "C16–C20": 1.53, "C20–C21": 1.53, "C20–C25": 1.54, "Mo1–N29": 2.04, "C20–N29": 1.49}, "bader_charge_e": -1.34, "bader_charges_e": {"Mo1": 0.62, "C2": -0.06, "C6": 0.36, "C7": -0.0, "C11": 0.01, "N15": -1.23, "C16": -0.06, "C20": 0.36, "C21": 0.01, "C25": -0.0, "N29": -1.23}, "work_function_eV": {"clean": 4.27, "with_it": 3.45}, "d_band_centre_of_the_bonded_atoms_when_clean_eV": -0.15, "largest_move_of_a_slab_atom_Å": 0.14, "wavenumbers_cm-1": "51 67 78 86 94 135 144 148 163 170 214 218 224 241 247 266 271 290 308 341 343 360 370 453 455 480 488 503 505 548 549 769 775 878 881 901 907 917 930 952 961 983 989 1028 1030 1140 1144 1189 1195 1218 1221 1279 1280 1334 1338 1356 1361 1392 1393 1415 1425 1425 1430 1434 1441 1443 1449 1486 1487 2696 2696 2810 2810 2903 2906 2924 2932 2972 2972 2980 2981 2990 2992 2995 2997 3008 3024", "poses_and_their_eV_above_it_on_the_structures_mesh": [["Mo to 7 Mo; C to 1 Mo (×2); N to 2 Mo (×2)", 0.0], ["Mo to 7 Mo; N to 2 Mo (×2); C to 1 Mo", 0.01], ["Mo to 7 Mo; C to 1 Mo; N to 2 Mo (×2)", 0.01]], "structure_Å": "Mo1 0.00 0.00 0.97; C2 -3.10 -2.66 2.42; H3 -3.09 -3.52 1.71; H4 -3.56 -3.02 3.35; H5 -3.71 -1.79 2.07; C6 -1.66 -2.18 2.65; C7 -0.81 -3.36 3.16; H8 0.23 -3.04 3.32; H9 -0.81 -4.19 2.43; H10 -1.21 -3.74 4.12; C11 -1.68 -1.07 3.70; H12 -0.65 -0.78 3.97; H13 -2.21 -0.18 3.32; H14 -2.19 -1.41 4.62; N15 -1.07 -1.69 1.37; C16 0.75 4.01 2.42; H17 -0.30 4.11 2.07; H18 1.51 4.43 1.71; H19 0.84 4.60 3.35; C20 1.06 2.53 2.65; C21 0.09 1.99 3.70; H22 0.13 2.60 4.62; H23 0.35 0.96 3.97; H24 -0.95 2.01 3.32; C25 2.50 2.38 3.16; H26 3.22 2.80 2.43; H27 2.75 1.32 3.32; H28 2.64 2.92 4.12; N29 0.93 1.77 1.37; Mo(s) 0.19 -0.11 -1.51; Mo(s) 2.42 -1.39 -0.66; Mo(s) 0.23 2.53 -0.60; Mo(s) -2.08 -1.46 -0.60; Mo(s) 0.21 -2.73 0.08; Mo(s) -2.13 1.23 0.06; Mo(s) 2.47 1.19 0.08; Mo(s) -4.34 -2.75 0.06; Mo(s) 0.21 5.14 0.06"}, "run_times": ["a search for a fragment's poses with the learned potential PET-MAD (137 atoms): 1,118 s on 16 vCPUs (AMD EPYC).", "relaxations with a learned potential, and not DFT (137 atoms): 32 s on one shared H100.", "rev-vdW-DF2 relaxation of a slab, 5 runs (108 to 137 atoms): 110 to 1,010 s each on 16 vCPUs (AMD EPYC, Intel Xeon).", "rev-vdW-DF2 single point on a slab, with a search for lower electronic states, 4 runs (108 to 137 atoms): 54 to 1,144 s each on 16 vCPUs (AMD EPYC).", "r²SCAN+rVV10 single point on a slab, with a search for lower electronic states, 2 runs (108 to 137 atoms): 299 to 330 s each on 16 vCPUs (AMD EPYC, Intel Xeon).", "optB88-vdW single point on a slab, with a search for lower electronic states, 2 runs (108 to 137 atoms): 64 to 103 s each on 16 vCPUs (AMD EPYC).", "RPBE single point on a slab, with a search for lower electronic states, 2 runs (108 to 137 atoms): 70 to 101 s each on 16 vCPUs (AMD EPYC, Intel Xeon).", "rev-vdW-DF2 force constants of an adsorbate by finite differences in the DFT code, 5 runs (137 atoms): 1,217 to 4,994 s each on 16 vCPUs (AMD EPYC, Intel Xeon)."]}